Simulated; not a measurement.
{"step": "SiHCl3* → SiCl3* + H*", "covered_by": "Si*, 12 in the cell, or 8.9 a nm²", "face": "Mo₃Si(110)", "about": "Part of a network of reactions for the thermal atomic layer deposition of Mo3Si on itself. The slab was cut from the crystal at rev-vdW-DF2's lattice (a = 4.891 Å), and is 6.7 Å thick, with its lowest 44% of atoms held and Si outermost. In rev-vdW-DF2 it had the lowest surface energy of 15 endings of 5 low-index faces that aren't polar, each in its smallest cell, at chemical potentials midway between those of the film's equilibria with its two neighbouring solids. In rev-vdW-DF2's tests of this slab with Cl, CO and an adatom, a finer k-mesh than the energies' moved an energy of adsorption by up to 0.008 eV (0.5%), a wider cell (where the site was the same) by 0.005 eV (0.3%), and more held layers by 0.05 eV (3.1%), where the percentages are of those energies' mean size.", "method": "Plane-wave PAW DFT in our DFT code. rev-vdW-DF2 made the structures and vibrations, from starts that learned potentials proposed, and r²SCAN+rVV10, optB88-vdW and RPBE are single points on those structures. optB88-vdW is close kin to rev-vdW-DF2, so their agreement shows little. RPBE has no dispersion, so it binds large fragments too weakly, to the slab and to each other. A star marks what is adsorbed. Energies are electronic, with no zero-point energy unless they say so. PET-MAD ran with D3 dispersion. The slab is Mo48Si24, with its lowest 32 atoms held, in a cell of 1.35 nm² by 25 Å, with a dipole correction. Its k-mesh is 2×2 shifted for structures and 3×3 shifted for energies, which are extrapolated from a Gaussian smearing of 0.2 eV. Each energy had a search for lower electronic states. rev-vdW-DF2's also tested for a magnet, and the other methods have spin only where it found one. In a bond or a structure the slab's atoms are marked (s) and the layer's (l), and z is from the slab's highest atom under the layer alone. Atoms count as bonded within 1.22 times the sum of their covalent radii plus 0.1 Å, and hollows of different stacking aren't told apart. Wavenumbers are with the slab held still, so by the reduced mass the stretch of a bond to one of its atoms is too low, by up to about half where that atom is much the lighter. The layer is held still too, so the stretch of a heavy atom's bond to one of its light atoms can be several times too low. The layer serves as the surface. Its atoms stay near their places in the lowest arrangement found in which all touch the slab, and none of the slab's moves by over about 1.8 Å. Each energy is taken against that layer alone. Whatever the equation names is added to the whole layer. Whether such a layer would form, or last at a process's temperature, isn't tested here. Each reactant and product is at its lowest found, in a cell of its own with the whole layer. But SiHCl3* was sought by landing the free molecule, so a lower form may lie behind a barrier. A path may pass through such a form, and the values still count from the given one.", "the_layer_alone_in_rev-vdW-DF2": {"copies_by_their_bonds": {"Si to 3 Mo and 2 Si": 6, "Si to 2 Mo and 2 Si": 4, "Si to 3 Mo and 1 Si": 2}, "contacts_of_bonding_length_between_copies": {"Si–Si": 9}}, "search": "The learned potential PET-MAD began 18 scans and 40 guesses with the bonds half made, and refined the lowest. DFT tried 2 of its lowest paths, and a lower one may exist. Moves between sites are taken to be faster than the step.", "known_errors": ["Against 15 barriers of small molecules on Ru, Rh, Ir and NiAl, derived from measurements (three are those of functionals that match molecular beams, one of them RPBE), the mean absolute error was 0.41 eV (46% of the mean size) in rev-vdW-DF2, 0.50 (55%) in r²SCAN+rVV10, 0.35 (39%) in optB88-vdW and 0.16 (18%) in RPBE. On average rev-vdW-DF2 put the 7 from the gas 0.56 eV (77%) too low, the 5 splittings on the surface 0.29 eV (31%) too low and the 3 recombinations 0.28 eV (22%) too high. In rev-vdW-DF2, 29 differences between them of over 0.2 eV (0.87 on average) were 58% off, and 86% had the right sign. So rev-vdW-DF2 missed our pass mark (0.2 eV and 25%, with differences under 50% off and 85% right in sign). RPBE met it. Trends between faces are barely tested. No measured case had a halogen, a precursor or a large ligand, or was on Mo or a silicide.", "That check is of clean faces. Among spectators only two values were checked, water's binding among O on Ru and CO's barrier to burning among O on Rh (with 0.44 of a layer, against the measured 0.5), and the mean absolute error was 0.18 eV (20% of the mean size) in rev-vdW-DF2, 0.33 (37%) in r²SCAN+rVV10, 0.18 (21%) in optB88-vdW and 0.27 (30%) in RPBE. These are too few for a pass.", "A lower arrangement may exist. A fragment that is no step's reactant has seldom had such a start.", "Of 161 random states and tops on covered faces, a search twice as long from another seed found one lower by over 0.1 eV for 29 (18%), by 1.12 eV at most, and only a higher one for 25. It found one for 1 of the 2 that had none.", "In 14 random cases with no spin in the narrower cells, VASP's r²SCAN+rVV10 gave the saddles' heights over their two ends within 0.008 eV of this program's on average (1.0% of their mean size), and 0.04 eV at worst."], "outcome": "The top is a saddle that was converged on DFT's forces, with a negative curvature along its mode. DFT relaxations from its two sides gave the structures before and after it. Those could stop at 0.05 eV/Å, so either may be a shelf and no true minimum.", "top_above_the_reactants_eV": {"covered": {"rev-vdW-DF2": 0.4, "r²SCAN+rVV10": 0.43, "optB88-vdW": 0.5, "RPBE": 0.88, "range": "0.48 eV, 87% of their mean size (0.10 eV without RPBE)"}, "clean": {"rev-vdW-DF2": -0.01, "r²SCAN+rVV10": -0.01, "optB88-vdW": 0.02, "RPBE": 0.09}}, "top_above_the_free_molecule_eV": {"covered": {"rev-vdW-DF2": -0.07, "r²SCAN+rVV10": -0.04, "optB88-vdW": -0.1, "RPBE": 1.12, "range": "1.22 eV, 367% of their mean size (0.06 eV without RPBE)", "signs": "differ, but only by RPBE's"}, "clean": {"rev-vdW-DF2": -0.49, "r²SCAN+rVV10": -0.53, "optB88-vdW": -0.54, "RPBE": 0.29}}, "rise_of_the_top_from_the_clean_face_eV": {"rev-vdW-DF2": 0.42, "r²SCAN+rVV10": 0.49, "optB88-vdW": 0.45, "RPBE": 0.83, "range": "0.41 eV, 75% of their mean size (0.07 eV without RPBE)", "signs": "agree"}, "rates": {"about": "By transition-state theory, at kT/h over the highest in free energy of the top and the two sides, with no tunnelling, diffusion or count of equivalent paths. Where two fragments meet, a constant is per site, and is to be multiplied by both coverages. The adsorbate's atoms vibrate harmonically on a rigid slab, with imaginary modes and those under 50 cm⁻¹ raised to that, which understates the entropy of what is loosely bound. They leave out the layer's own vibrations and the entropy of its arrangements. The products apart have no energy here, so no rise to them is counted.", "°C": [200, 300, 400], "forward": {"rev-vdW-DF2_zero_point_change_to_the_top_eV": -0.05, "rev-vdW-DF2_prefactor_over_the_top_at_300_°C_per_s": "5.3e+11", "log10_rate_constant_per_s": {"rev-vdW-DF2": [7.9, 8.6, 9.1], "r²SCAN+rVV10": [7.6, 8.4, 8.9], "optB88-vdW": [6.9, 7.8, 8.4], "RPBE": [2.9, 4.5, 5.6], "range": [5.0, 4.1, 3.5], "range_without_RPBE": [1.0, 0.8, 0.7]}}, "from_the_gas": {"about": "Of an ideal gas that is trapped at every collision, and then either leaves or takes this step, on 15 sites a nm².", "collisions_per_site_and_s_at_10_Pa": [6900.0, 6300.0, 5800.0], "log10_chance_per_collision": {"rev-vdW-DF2": [-3.5, -3.5, -3.5], "r²SCAN+rVV10": [-3.8, -3.8, -3.7], "optB88-vdW": [-3.3, -3.3, -3.3], "RPBE": [-16.2, -14.0, -12.4], "range": [12.9, 10.7, 9.1], "range_without_RPBE": [0.5, 0.5, 0.4]}}}, "in_rev-vdW-DF2": {"apart": {"SiHCl3*": "no bond to the slab", "H*": "H to 1 Si"}, "along_the_path": {"before": {"eV_against_the_top_on_the_structures_mesh": -0.41, "parting_Si2–H3_Å": 1.48, "bonded": "no bond to the slab"}, "top": {"eV_against_the_top_on_the_structures_mesh": 0.0, "parting_Si2–H3_Å": 1.6, "bonded": "Si to 1 Mo; H to 1 Mo"}, "after": {"eV_against_the_top_on_the_structures_mesh": -0.35, "parting_Si2–H3_Å": 2.16, "bonded": "Si to 1 Mo; H to 1 Mo and 1 Si"}}, "at_the_top": {"bonds_to_the_slab_Å": {"Si2–Mo(s)": [3.12], "H3–Mo(s)": [1.84]}, "own_bonds_Å": {"Cl1–Si2": 2.06, "Si2–H3": 1.6, "Si2–Cl4": 2.08, "Si2–Cl5": 2.06}, "bader_charge_e": -0.19, "bader_charges_e": {"Cl1": -0.72, "Si2": 2.56, "H3": -0.58, "Cl4": -0.72, "Cl5": -0.73}, "work_function_eV": {"the_layer_alone": 4.97, "with_it": 5.03}, "wavenumbers_cm-1": "85i 32 38 58 105 114 157 179 202 324 396 514 548 1003 1696", "structure_Å": "Cl1 0.00 0.00 3.77; Si2 0.41 -1.69 2.67; H3 -0.33 -1.68 1.26; Cl4 -0.92 -3.12 3.39; Cl5 2.25 -2.42 3.24; Mo(s) 0.33 -1.41 -0.44"}}, "notes": ["SiHCl3* is bound differently on the clean face (H to 1 Mo), so the two faces' values are of unlike states.", "SiHCl3* is taken as it lands from the gas, with no full bond from its Si to the slab. A form with one may be much lower, and may be the one in which it lands on another face.", "On the clean face, the saddle's mode hardly changes the reacting Si–H distance, so it's mainly another motion, such as a turn, a slide or an approach to the slab.", "In RPBE the reactant lies above the free molecule at this structure, so barriers and rates from that state mean little there."], "run_times": ["a search for a fragment's layers with the learned potential PET-MAD (104 atoms): 2,033 s on 16 vCPUs (AMD EPYC).", "anneals by molecular dynamics, and relaxations with a learned potential, and not DFT (84 atoms): 94 s on one shared H100.", "relaxations with a learned potential, and not DFT (84 atoms): 1 s on one shared H100.", "rev-vdW-DF2 relaxation of a slab in our DFT code, 5 runs (84 atoms): 54 to 123 s each on 16 vCPUs (AMD EPYC, Intel Xeon).", "rev-vdW-DF2 single point on a slab in our DFT code, with a search for lower electronic states, 4 runs (84 to 89 atoms): 22 to 727 s each on 16 vCPUs (AMD EPYC, Intel Xeon).", "a search for a fragment's poses with the learned potential PET-MAD (89 atoms): 559 s on 16 vCPUs (Intel Xeon).", "a search for a step's saddles with the learned potential PET-MAD (89 atoms): 1,519 s on 16 vCPUs (Intel Xeon).", "rev-vdW-DF2 search for a saddle and its ends in our DFT code, with the learned potential PET-MAD choosing the steps (89 atoms): 1,694 s on 16 vCPUs (Intel Xeon).", "r²SCAN+rVV10 single point on a slab in our DFT code, with a search for lower electronic states, 2 runs (84 to 89 atoms): 233 to 243 s each on 16 vCPUs (Intel Xeon).", "optB88-vdW single point on a slab in our DFT code, with a search for lower electronic states, 2 runs (84 to 89 atoms): 70 to 79 s each on 16 vCPUs (Intel Xeon).", "RPBE single point on a slab in our DFT code, with a search for lower electronic states, 2 runs (84 to 89 atoms): 61 to 88 s each on 16 vCPUs (Intel Xeon).", "rev-vdW-DF2 force constants of an adsorbate by finite differences in our DFT code (89 atoms): 865 s on 16 vCPUs (Intel Xeon)."]}